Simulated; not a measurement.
{"formula": "RbTlGe2Br6", "space_group": "C2/c", "property": "electric field gradients and quadrupole couplings", "method": {"name": "r²SCAN+rVV10", "program": "dft", "known_error": "In our tests on 74 crystals, 83 quadrupole couplings of various elements lay typically 10% from the measured ones, and within 25% four times in five, though small ones can be far off."}, "notes": ["The gradients are for atoms at rest. Vzz is the tensor's principal value of largest size. A coupling is the size of eQVzz/h, for the isotope's tabulated quadrupole moment Q (Stone, IAEA, INDC(NDS)-0833, 2021). A site's number counts its element's sites in the structure's order.", "Spin–orbit coupling is left out, which can move the gradients at and beside Tl. In our tests it moved some heavy elements' by next to nothing, and Bi's in Bi₂Se₃ by over half.", "We haven't compared a gradient at Tl with measurement, so the known error doesn't cover it.", "The remaining notes are on the crystal's structure and ground state.", "Without spin–orbit coupling, the gap in r²SCAN+rVV10 of a halide of Tl or Pb is typically about 10% too narrow."], "caution": "Some of these results are doubtful; see the notes after them.", "structure": {"cell": {"a": 10.511, "b": 15.156, "c": 11.46, "beta": 131.91}, "sites": [["Rb", "4e", 0, 0.0461, 0.25], ["Tl", "4e", 0, 0.7786, 0.25], ["Ge", "8f", 0.0463, 0.3676, 0.1251], ["Br", "8f", 0.1897, 0.0623, 0.6402], ["Br", "8f", 0.1224, 0.4023, 0.9648], ["Br", "8f", 0.1695, 0.2146, 0.1969]], "relaxed_in": "r²SCAN+rVV10", "starting_structure": "a calculated one from the Alexandria database"}, "values": {"sites": {"Rb": {"Vzz_1e21_V_per_m2": -2.78, "asymmetry": 0.5, "isotope": "87Rb", "quadrupole_coupling_size_MHz": 8.97, "highest_NQR_line_MHz": 4.67}, "Tl": {"Vzz_1e21_V_per_m2": 8.0, "asymmetry": 0.81}, "Ge": {"Vzz_1e21_V_per_m2": -8.87, "asymmetry": 0.1, "isotope": "73Ge", "quadrupole_coupling_size_MHz": 42.0, "highest_NQR_line_MHz": 7.0}, "Br1": {"Vzz_1e21_V_per_m2": 31.9, "asymmetry": 0.15, "Vzz_axis": "towards a neighbouring Ge", "isotope": "79Br", "quadrupole_coupling_size_MHz": 238, "highest_NQR_line_MHz": 120}, "Br2": {"Vzz_1e21_V_per_m2": 27.3, "asymmetry": 0.24, "Vzz_axis": "towards a neighbouring Ge", "isotope": "79Br", "quadrupole_coupling_size_MHz": 204, "highest_NQR_line_MHz": 103}, "Br3": {"Vzz_1e21_V_per_m2": 27.8, "asymmetry": 0.24, "Vzz_axis": "towards a neighbouring Ge", "isotope": "79Br", "quadrupole_coupling_size_MHz": 207, "highest_NQR_line_MHz": 105}}}, "ground_state": {"method": "r²SCAN+rVV10", "program": "dft", "energy_above_hull_meV_per_atom": 36, "magnetic_order": "none"}, "notes_on_the_results": {"notes": ["By Löwdin's projections, Br1's p orbital along the axis of Vzz holds 1.56 electrons, and the two across it 1.92 each on average; Br2's p orbital along the axis of Vzz holds 1.57 electrons, and the two across it 1.87 each on average; Br3's p orbital along the axis of Vzz holds 1.59 electrons, and the two across it 1.88 each on average. These counts move charge from anions to cations, so they compare only between sites with like neighbours, and to about 0.03 electron. In our tests such counts followed large changes of a gradient, but not always those of about 10%.", "Where the asymmetry is near 1, Vzz's sign and axis say little.", "The remaining notes are on the crystal's structure and ground state.", "The crystal's relaxation moved far from the starting structure."]}, "run_times": {"this_property": ["r²SCAN+rVV10 single point with electric field gradients (20 atoms, 80 k-points): 31 s on 16 vCPUs (Intel Xeon).", "r²SCAN+rVV10 single point (20 atoms, 80 k-points): 24 s on 16 vCPUs (Intel Xeon).", "Together these used 15 vCPU-minutes."]}}